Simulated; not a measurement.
{"formula": "LiInSeS", "space_group": "I2_12_12_1", "property": "effective masses", "method": {"name": "r²SCAN without spin–orbit coupling or phonons, as the bare bands' conductivity masses, averaged over each edge's carriers at 300 K", "program": "The DFT code and BoltzTraP2 26.3.1", "known_error": "In our tests against HSE06 with spin–orbit coupling, r²SCAN's mean masses were 8% off for the electrons of 12 semiconductors and 13% off for the holes of nine, which were mostly too light."}, "notes": ["A carrier's mass is the harmonic mean over directions.", "The distance to the next band is the least at one k-point, among the states within 0.1 eV of the edge.", "Spin–orbit coupling on its heavy atoms can change the masses markedly.", "The remaining notes are on the crystal's structure and ground state.", "The gap in r²SCAN is typically 20 to 30% too narrow, by our tests."], "values": {"electron_mass_mₑ": 0.3, "electron_masses_by_direction_mₑ": {"along a": 0.29, "along b": 0.3, "along c": 0.32}, "electron_density_of_states_mass_mₑ": 0.29, "effective_density_of_conduction_states_at_300_K_per_cm3": 3.9e+18, "conduction_bottom_at": "Γ", "distance_to_the_next_conduction_band_eV": 1.31, "hole_mass_mₑ": 1.1, "hole_masses_by_direction_mₑ": {"along a": 1.0, "along b": 1.1, "along c": 1.2}, "hole_density_of_states_mass_mₑ": 2.4, "effective_density_of_valence_states_at_300_K_per_cm3": 9.3e+19, "valence_top_at": "Γ", "distance_to_the_next_valence_band_eV": 0.0}, "structure": {"cell": {"a": 5.783, "b": 5.907, "c": 11.469}, "sites": [["Li", "4c", 0, 0.25, 0.1118], ["In", "4c", 0, 0.25, 0.6234], ["Se", "4a", 0.2327, 0, 0.25], ["S", "4b", 0.25, 0.5043, 0]], "relaxed_in": "r²SCAN", "starting_structure": "a calculated one from the Open Quantum Materials Database"}, "ground_state": {"method": "r²SCAN", "program": "dft", "energy_above_hull_meV_per_atom": 4, "magnetic_order": "none"}, "run_times": {"this_property": ["r²SCAN single point with band energies (8 atoms, 48 k-points, bands at 48 k-points): 17 s on 4 vCPUs (Intel Xeon).", "r²SCAN single point with band energies, 5 runs (8 atoms, 48 k-points): from 5 s (bands at 258 k-points) to 41 s (bands at 320 k-points) on 16 vCPUs, summing to 1.7 min.", "BoltzTraP2, band interpolation and Boltzmann transport (8 atoms, 4 bands, 815 irreducible k-points): 29 s on 4 vCPUs (AMD EPYC).", "Together these used 30 vCPU-minutes."]}}